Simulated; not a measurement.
{"material": "perovskite SrZrO₃ with 1 Bi for Sr and 1 Li for Sr in 8 formula units, in the lowest arrangement found, stress-free", "wanted": "its permittivity, soft modes and gap, as a capacitor's dielectric", "series": ["perovskite SrMO₃ with 1 Bi for Sr and 1 Li for Sr in 8 formula units, in the lowest arrangement found, stress-free: M changes", "perovskite AZrO₃ with 1 Bi for A and 1 Li for A in 8 formula units, in the lowest arrangement found, stress-free: A changes", "perovskite SrZrO₃ with 1 M for Sr and 1 Li for Sr in 8 formula units, in the lowest arrangement found, stress-free: M changes", "perovskite SrZrO₃ with 1 Bi for Sr and 1 M for Sr in 8 formula units, in the lowest arrangement found, stress-free: M changes", "perovskite SrZrO₃ with 1 Bi for Sr in 8 formula units, made neutral, in the lowest arrangement found, stress-free: what makes it neutral changes"], "method": "Plane-wave PAW DFT in VASP 6.6.1 (a patched build, r10 and r13), at 0 K and without spin, in a neutral periodic cell, Sr₆BiLiZr₈O₂₄. It has a cutoff of 600 eV, mostly the GW potentials, a correction for Pulay stress, and 8 k-points, moved a quarter of a step off Γ. The learned potential PET-MAD relaxed all 3 distinct arrangements of the added and missing atoms. It then searched for distortions from 40 shaken starts, and PBEsol relaxed its lowest 3 minima and went on from the lowest. Each functional relaxed the atoms and the lattice itself, and went on downhill wherever a vibration at Γ was unstable, alone or with a strain, whose stiffness was taken from the learned potential. So only distortions with this cell's period were tried. PBEsol then relaxed the cell again from the forms into which a field of 1 MV/cm, in any functional, had switched it while storing under a quarter of its work, and from the lowest minimum of a further search, three times as long as the first and from another seed. Its lowest may have another arrangement of the atoms, and the other functionals went on from that one. In r²SCAN+rVV10 the earlier arrangement stayed lower, and was kept. Since the functionals then had different forms of the perovskite cell, r²SCAN+rVV10, PBEsol and the LDA each relaxed another functional's form too. That gave no minimum of this phase over 0.5 meV per formula unit below the one that each functional already had, which may be such a form itself. Force constants are by central differences: along all 117 directions in PBEsol, and along the soft and polar ones (21 in r²SCAN+rVV10 and 20 in the LDA) in the others, with PBEsol's between the rest. Optical permittivities and Born charges are by perturbation theory, which VASP doesn't have for meta-GGAs. So each permittivity that is labelled r²SCAN+rVV10 has that functional's structure and forces, but PBEsol's optical part and Born charges on that structure. For fields of 1 MV/cm, the atoms are relaxed at fixed strain under the field's forces on their zero-field Born charges, with the symmetry that the field leaves. Gaps are on a finer mesh through Γ. A hybrid's is for the r²SCAN+rVV10 structure, as PBEsol's gap there plus the hybrid's change from it on a coarse mesh. The dielectric-dependent hybrid is PBE0 with its share of exact exchange set to 1 over PBEsol's mean optical permittivity there.", "definitions": "Permittivities are relative and at fixed strain, for one domain with classical ions at 0 K, and have no part from moving walls, hopping defects or carriers. a, b and c are the conventional axes of the ideal perovskite structure, as this cell deforms them. Where it shears them, values along a, b and c are along the three perpendicular directions that lie nearest to them. A mean is a third of the trace. A numerical range is for every force constant being 0.1 eV/Å² stiffer or softer, and a permittivity is given as over a value where a direction that carries a dipole is too flat to resolve. The permittivity between two fields is the change in electric displacement over the change in field, each applied to the relaxed cell. An axis's soft mode is the lowest transverse vibration that gives at least a tenth of the ions' permittivity along it, or else the one that gives most. Where several give about a tenth, a slight change in the forces can change which that is. A negative frequency is an imaginary one. A polar distortion is one that allows a polarisation which the ions on their ideal sites wouldn't, and may be only a dopant's off-centring. Shifts are from the nearest ideal sites, less the anions' mean shift. Their polarisation has no part from the electrons, and includes that of the atoms that move around a dopant or vacancy, which isn't ferroelectricity. Space groups hold within 0.012 Å, and coordinations are Hoppe's effective ones. A cell's framework is the bonds of the cations on Zr's sites, up to 1.3 times each one's mean length. The cell counts as its phase while it keeps most of the ideal framework's bonds, gains few others, and keeps roughly its shape, so it may be tilted, distorted, or rebuilt around a dopant.", "known_errors": ["Against measurements, where the first method is judged by marks that were set beforehand. In these checks alone, a cell with any polar distortion counts as having a 1/ε of 0, since none of the measured crystals is ferroelectric.", "1/ε of zirconates, hafnates, scandates and like perovskites at room temperature, in r²SCAN+rVV10, PBEsol and the LDA: 22 values are off by a mean 10%, 13% and 11%, or with signs −2.5%, −8% and −2.3% (mark 20%). That passes.", "1/ε between undoped oxides or their axes, in r²SCAN+rVV10, PBEsol and the LDA: 20 changes are off by 23%, 24% and 26% of their mean size (mark 50%); the sign is right in 20, 20 and 20 of 20 (mark 80%). That passes. Scored again afterwards, with each polar cell's own permittivity: 20 changes are off by 24%, 26% and 26% of their mean size; the sign is right in 20, 19 and 20 of 20.", "1/ε with doping or alloying, in rutile, perovskites and MgO, where Al in rutile has only a sign, in r²SCAN+rVV10, PBEsol and the LDA: 7 changes are off by 132%, 122% and 136% of their mean size (mark 50%); the sign is right in 8, 5 and 7 of 10 (mark 80%). That misses. Scored again afterwards, with each polar cell's own permittivity: 7 changes are off by 62%, 72% and 63% of their mean size; the sign is right in 8, 6 and 7 of 10.", "The permittivity in a field has no check against measurements for such oxides.", "Undoped oxides' soft modes at room temperature, in r²SCAN+rVV10, PBEsol and the LDA: 11 values are off by a mean 17%, 27% and 15%, or with signs −14%, −27% and −9% (mark 15%). That misses.", "Undoped oxides' lattice constants at room temperature, in r²SCAN+rVV10, PBEsol and the LDA: 12 values are off by a mean 0.2%, 0.3% and 1.2%, or with signs −0.2%, −0.3% and −1.2% (mark 0.5%). That passes.", "Undoped oxides' optical permittivity, which for the first method is PBEsol's on its structure, in r²SCAN+rVV10, PBEsol and the LDA: 7 values are off by a mean 15%, 16% and 15%, or with signs 15%, 16% and 15% (mark 10%). That misses.", "Undoped oxides' gaps, mostly optical ones, in HSE06, the dielectric-dependent hybrid, r²SCAN+rVV10, PBEsol and the LDA: 18 values are off by a mean 8%, 6%, 29%, 42% and 40%, or with signs −2.6%, 3.0%, −29%, −42% and −40% (mark 10%); 11 changes are off by 38%, 20%, 38%, 48% and 43% of their mean size (mark 50%); the sign is right in 10, 11, 10, 9 and 10 of 11 (mark 80%). That passes.", "A ferroelectric cell's permittivity is that of one frozen domain. So a dopant or strain that makes it more polar can lower it here, and yet raise it at room temperature, by bringing the Curie point nearer. No such permittivity has a check against measurements.", "A finer k-mesh moved a soft mode's force constant by up to 0.1 eV/Å² in rutile, anatase and SrTiO₃, which is about 3% of a permittivity of 100, and 30% of one of 1,000. Equivalent axes can differ by as much. Four cases were repeated whole on finer meshes, which moved their gaps by under 1%.", "In the first 63 repeats in Quantum ESPRESSO, with other potentials, PBEsol's 1/ε differed by a median 3%. Soft crystals differed more: KTaO₃'s permittivity was about 330 here and 2,500 there, and BaO's 109 and 75.", "A doped cell is one arrangement, and not an average over them. So the arrangement, and the cell's shape, can decide the sign of a change, and of a trend with the share.", "The learned potential slightly favours polar forms. Of the first 135 cells that were searched again from another seed, two ended lower, by 1 and 4 meV per formula unit. "], "doubts": ["Some of these results are doubtful; see the notes after them."], "static_permittivity_along_a_b_c": {"r²SCAN+rVV10": [30.5, 82.4, 42.4], "PBEsol": [46.4, 38.1, 39.4]}, "mean_static_permittivity": {"r²SCAN+rVV10": 51.8, "PBEsol": 41.3}, "principal_static_permittivities": {"r²SCAN+rVV10": [30.5, 42.4, 82.4], "PBEsol": [35.9, 38.1, 49.8]}, "optical_permittivity_along_a_b_c": {"PBEsol on the r²SCAN+rVV10 structure": [4.79, 4.78, 4.83], "PBEsol": [4.89, 4.85, 4.8]}, "along each form's most polarisable axis (b in r²SCAN+rVV10; a in PBEsol and the LDA, by PBEsol's values)": {"static_permittivity's_numerical_range": {"r²SCAN+rVV10": [67.1, 115], "PBEsol": [44.2, 49.1]}, "permittivity_between_fields_of_±1_MV_per_cm": {"r²SCAN+rVV10": 126, "PBEsol": 46.9}, "polarisation_gained_in_each_field_uC_per_cm2": {"r²SCAN+rVV10": [11.04, 11.04], "PBEsol": [4.21, 3.91]}, "energy_stored_in_each_field_J_per_cm3": {"r²SCAN+rVV10": [0.89, 0.89], "PBEsol": [2.14, 1.94]}}, "its_share_of_the_ions'_permittivity": {"r²SCAN+rVV10": [0.15, 0.65], "PBEsol": [0.27, 0.23]}, "the_cell's_lowest_and_highest_optical_vibration_per_cm": {"PBEsol": [57, 771]}, "gap_eV": {"r²SCAN+rVV10": 4.05, "PBEsol": 3.65, "HSE06": 5.0, "dielectric-dependent hybrid": 5.38}, "dielectric-dependent_hybrid's_share_of_exact_exchange": 0.208, "space_group": {"r²SCAN+rVV10": "Pm, with a polar distortion", "PBEsol": "Pm, with a polar distortion", "LDA": "Pm, with a polar distortion"}, "a_b_c_A": {"r²SCAN+rVV10": [4.082, 4.116, 4.074], "PBEsol": [4.081, 4.062, 4.076]}, "angles_deg": {"r²SCAN+rVV10": [90.0, 89.3, 90.0], "PBEsol": [90.0, 89.1, 90.0]}, "volume_per_formula_unit_A3": {"r²SCAN+rVV10": 68.44, "PBEsol": 67.57}, "mean_polar_shift_of_Zr_along_a_b_c_A": {"r²SCAN+rVV10": [0.038, 0.0, 0.067], "PBEsol": [0.037, 0.0, 0.035]}, "polarisation_of_the_ions'_shifts_by_formal_charges_uC_per_cm2": {"r²SCAN+rVV10": 17.1, "PBEsol": 11.8}, "mean_angle_at_the_anions_that_join_octahedra_deg": {"r²SCAN+rVV10": 153.8, "PBEsol": 152.4}, "what_explains_them_in_r²SCAN+rVV10": {"by_element": {"Sr": {"mean_bond_A": 2.652, "shortest_bond_A": 2.452, "coordination": 7.8, "largest_shift_A": 0.29, "mean_PBEsol_born_charge_along_a_b_c_e": [2.57, 2.56, 2.42]}, "Bi": {"mean_bond_A": 2.37, "shortest_bond_A": 2.217, "coordination": 4.9, "largest_shift_A": 0.46, "mean_PBEsol_born_charge_along_a_b_c_e": [3.75, 4.63, 4.16]}, "Li": {"mean_bond_A": 2.004, "shortest_bond_A": 1.967, "coordination": 2.9, "largest_shift_A": 0.93, "mean_PBEsol_born_charge_along_a_b_c_e": [1.06, 1.17, 1.18]}, "Zr": {"mean_bond_A": 2.096, "shortest_bond_A": 2.038, "coordination": 5.9, "mean_PBEsol_born_charge_along_a_b_c_e": [5.81, 5.72, 5.96]}, "O": {"largest_shift_A": 0.52, "mean_PBEsol_born_charge_along_a_b_c_e": [-2.78, -2.79, -2.81]}}, "framework's_bonds": {"ideal": 48, "lost": 0, "new": 0}, "valence_edge": {"over_the_mean_potential_at_the_oxygen_cores_eV": 121.81, "elements'_shares": {"O": 0.86}}, "conduction_edge": {"over_the_mean_potential_at_the_oxygen_cores_eV": 125.86, "elements'_shares": {"Zr": 0.83, "Sr": 0.1, "O": 0.07}}}, "changes": {"from": "perovskite SrZrO₃, stress-free", "1000 over the mean static permittivity": {"r²SCAN+rVV10": -9.8, "PBEsol": -2.6, "methods_agree_on_the_sign": "yes"}, "the permittivity between fields of ±1 MV/cm along the most polarisable axis": {"r²SCAN+rVV10": 90.1, "PBEsol": 7.5, "methods_agree_on_the_sign": "yes"}, "the gap, in eV": {"r²SCAN+rVV10": -0.25, "HSE06": -0.35, "dielectric-dependent hybrid": -0.39, "methods_agree_on_the_sign": "yes"}}, "r²SCAN+rVV10_structure": {"cell_A": [[8.163, 0.0, 0.05], [0.0, 8.231, 0.0], [0.05, 0.0, 8.148]], "fractional_positions": {"Sr": "0.0155 0.0000 0.0206; 0.9978 0.5000 0.0025; 0.9840 0.5000 0.4902; 0.5238 0.0000 0.0144; 0.5040 0.0000 0.5205; 0.4793 0.5000 0.4718", "Bi": "0.0138 0.0000 0.5471", "Li": "0.5621 0.5000 0.0861", "Zr": "0.2532 0.2505 0.2451; 0.2558 0.2558 0.7517; 0.2532 0.7495 0.2451; 0.2558 0.7442 0.7517; 0.7493 0.2470 0.2547; 0.7455 0.2557 0.7540; 0.7493 0.7530 0.2547; 0.7455 0.7443 0.7540", "O": "0.1918 0.2653 0.9940; 0.9971 0.2139 0.2890; 0.2852 0.0000 0.2075; 0.2958 0.2252 0.4944; 0.9985 0.2592 0.6899; 0.1982 0.0000 0.7521; 0.1918 0.7347 0.9940; 0.9971 0.7861 0.2890; 0.2073 0.5000 0.2771; 0.2958 0.7748 0.4944; 0.9985 0.7408 0.6899; 0.2635 0.5000 0.7111; 0.7855 0.2043 0.9987; 0.5000 0.2998 0.2030; 0.6936 0.0000 0.2788; 0.7044 0.2939 0.5011; 0.4991 0.1981 0.7788; 0.7831 0.0000 0.6934; 0.7855 0.7957 0.9987; 0.5000 0.7002 0.2030; 0.7855 0.5000 0.2181; 0.7044 0.7061 0.5011; 0.4991 0.8019 0.7788; 0.7512 0.5000 0.7999"}}, "notes_on_the_results": {"doubts": ["The perovskite cell ends in another form in r²SCAN+rVV10 than in PBEsol and the LDA, so their values are for different structures, in which some distances differ by about 1.1 Å or more, even at one volume.", "In r²SCAN+rVV10 a vibration that carries a dipole is so soft that the static permittivity along each form's most polarisable axis (b in r²SCAN+rVV10; a in PBEsol and the LDA, by PBEsol's values) is uncertain by more than 20%.", "In r²SCAN+rVV10 a field of 1 MV/cm seems to switch the cell to another polarisation or form, which may even lie slightly lower, so the permittivity between the fields includes that jump, and may not be reversible.", "In r²SCAN+rVV10, PBEsol and the LDA the cell is polar, so its permittivity may be a frozen ferroelectric's, and far from that at room temperature."]}, "run_times": ["a search with the learned potential PET-MAD, 2 runs (40 atoms): 183 to 361 s each on 16 vCPUs (AMD EPYC, Intel Xeon).", "PBEsol relaxation in VASP, 14 runs (40 atoms): 295 to 1,120 s each on 32 vCPUs (AMD EPYC, Intel Xeon).", "PBEsol forces on displaced atoms in VASP, 16 runs (40 atoms): 1,158 to 2,362 s each on 32 vCPUs (AMD EPYC, Intel Xeon).", "r²SCAN+rVV10 relaxation in VASP, 6 runs (40 atoms): 867 to 1,804 s each on 32 vCPUs (AMD EPYC, Intel Xeon).", "PBEsol permittivity and Born charges by perturbation theory in VASP, 3 runs (40 atoms): 1,429 to 3,075 s each on 32 vCPUs (AMD EPYC, Intel Xeon).", "r²SCAN+rVV10 forces on displaced atoms in VASP, 12 runs (40 atoms): 712 to 2,436 s each on 32 vCPUs (AMD EPYC, Intel Xeon).", "LDA relaxation in VASP, 4 runs (40 atoms): 344 to 693 s each on 32 vCPUs (AMD EPYC, Intel Xeon).", "LDA forces on displaced atoms in VASP, 7 runs (40 atoms): 250 to 1,730 s each on 32 vCPUs (AMD EPYC, Intel Xeon).", "r²SCAN+rVV10 relaxation under constant forces in VASP, 4 runs (40 atoms): 706 to 1,708 s each on 32 vCPUs (AMD EPYC, Intel Xeon).", "PBEsol relaxation under constant forces in VASP, 3 runs (40 atoms): 260 to 977 s each on 32 vCPUs (AMD EPYC, Intel Xeon).", "LDA permittivity and Born charges by perturbation theory in VASP, 2 runs (40 atoms): 1,947 to 2,782 s each on 32 vCPUs (AMD EPYC, Intel Xeon).", "LDA relaxation under constant forces in VASP, 3 runs (40 atoms): 319 to 990 s each on 32 vCPUs (AMD EPYC).", "r²SCAN+rVV10 levels on a fine mesh in VASP (40 atoms): 1,042 s on 32 vCPUs (AMD EPYC).", "PBEsol levels on a fine mesh in VASP, 3 runs (40 atoms): 546 to 647 s each on 32 vCPUs (AMD EPYC).", "LDA levels on a fine mesh in VASP (40 atoms): 537 s on 32 vCPUs (AMD EPYC).", "HSE06 single point in VASP, 2 runs (40 atoms): 783 to 821 s each on 32 vCPUs (AMD EPYC, Intel Xeon).", "dielectric-dependent hybrid single point in VASP (40 atoms): 1,133 s on 32 vCPUs (Intel Xeon)."]}